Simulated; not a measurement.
{"subject": "A step of wet etching: the B–O bond of B(OH)₂–OSi(OH)₃, attacked in water by HF with HCl, with 3 further water molecules", "context": "The cluster is a free molecule that stands for one site of borosilicate glass, with no lattice to hold it. The etchant is met in HF–HCl cleans. Clusters and etchants are crossed systematically, so this needn't be a workable etch, and one step's rate isn't a film's etch rate.", "cluster_smiles": "O[Si](O)(O)[O:2][B:1](O)O", "etchant_smiles": "[FH:3].Cl", "numbered_atoms": "1 is the centre, 2 leaves it, and 3 or an atom like it attacks. Protons on N, O, S and halogens are free to move, so the names are of the starting forms.", "total_charge": 0, "method": {"search": "A learned potential (OrbMol-v2), with a correction for the solvent that we fitted to DFT, searched at random for the complexes, intermediates and saddles, with protons passing directly or by way of the other molecules. It kept only paths on which the named etchant breaks the named bond, though a water may bind the centre too, and which leave the cluster's other bonds whole. So an attack by another of the molecules, on another bond or on a capping group may be faster. Most of that search ran on a quicker network that we taught to copy the potential, which then refined the lowest. All structures are closed shells, so no path by way of radicals, or of the solid's own electrons and holes, was searched.", "structures_and_vibrations": "B3LYP-D4 in PySCF, in a C-PCM continuum of water with SMD's radii (but at least 2 Å for metals), then converged the lowest candidates, followed each saddle downhill to both its ends by relaxations in short steps, and gave the vibrations, by differences of its forces. Its basis is def2-SVP on H to F, and def2-TZVP on heavier atoms without the main groups' f functions, with diffuse functions on N, chalcogens and halogens. Every structure, vibration and energy here is from DFT or beyond. ", "energies": "Final energies are single points by PySCF, in the def2-TZVPD basis with density fitting, in SMD's continuum of water at 25 °C, with SMD18's radii for Br and I and at least 2 Å for each metal. Elements past Kr have def2's scalar-relativistic core potentials, and there is no other relativity, no spin–orbit coupling and no counterpoise correction. The second continuum is C-PCM, with 1.2 times the van der Waals radii (1.32 Å for H, and at least 2.4 Å for metals) and no surface tensions. The values in a vacuum are on the same structures. There most ions with two or more negative charges don't bind their last electrons, which only the basis holds in. CCSD(T) is a composite estimate of its basis limit in a vacuum, with ωB97M-V's solvation energy added: Hartree–Fock in quadruple zeta, MP2's correlation extrapolated from triple and quadruple zeta (both by PySCF), and Psi4's DLPNO-CCSD(T) less its local MP2 in triple zeta, with its normal cut-offs, but for a tight one on pairs and looser ones on triples. The bases are jun-cc-pV(n+d)Z for H, B to F and Al to Cl, cc-pwCVnZ for the d block, and aug-cc-pwCVnZ less its highest diffuse shell for the heavier p block, with core potentials from Cu on. The d block's outer cores and the heavier p block's d shells are correlated, and other cores are frozen. On 14 small reactions of ours, the local approximation was 0.014 eV (0.6% of their mean size) from canonical CCSD(T) on average, and at most 0.04 eV (3%), and bound every complex a little too weakly.", "charges_and_bond_orders": "Charges, Wiberg's bond orders (both in intrinsic atomic orbitals) and frontier levels are ωB97M-V's in SMD. Atoms are numbered by their lines in that point's own structure, and angles are in degrees.", "free_energies": "A free energy adds to each method's energy the zero-point and thermal terms of a rigid rotor and harmonic oscillator, with Grimme's free-rotor entropy for soft modes, at 1 mol/L. Each state is the lowest arrangement that was found for it, with no symmetry number or entropy of conformers, so values are for one bond. Changes of conformer and of hydrogen bonds, the moves of protons away from an intermediate's centre or within the reactants' and products' complexes, and a metal's uptake of water are all taken to be fast.", "barriers_and_rates": "The barrier is the largest rise in free energy along the path, from the separate reactants, their complex, or any intermediate that is reached before that rise's top. B3LYP-D4, with estimated thermal terms, judges which minima off the path are so reached. But where such a minimum seemed deep enough to raise the barrier, and its way in lay within about 30 kJ/mol of that top, ωB97M-V at 25 °C settles it for all methods. Every method's barrier is along the path that is lowest by ωB97M-V, which needn't be its own lowest. Rates are Eyring's, with no tunnelling or recrossing. The continuum is that of pure water at 25 °C at every temperature, which is a rough stand-in for a hot or concentrated bath, and its own entropy is counted in the energy. Bringing molecules together costs a gas's entropy here, so a barrier from the separate reactants probably grows too fast with temperature, by roughly 15 kJ/mol in 100 K, and these rates give no reliable activation energy."}, "known_errors": "These calculations missed their check against measurements, in every method. On 31 measured rates of molecules in water, ωB97M-V's barriers are 13 kJ/mol (17%) off on average, which is over a hundredfold in rate. It orders 49 of 53 clearly different pairs of molecules' rates rightly, but its differences are about as far off as the measured ones are large. Against 19 etch rates of Si, Ge and their compounds, each taken as one site's barrier, it's 27 kJ/mol (30%) off, and orders only 16 of 21 clear pairs rightly, so it doesn't predict selectivities. Its 22 activation energies are 30 kJ/mol (51%) too low on average. No molecule tested an oxidation, fluoride's attack on Si, or any bond of Si or Ge but Si–O, and nothing tested HfO₂, ZrO₂, a low-k film or any III–V compound but AlN. For four reactions of fluoroborates, ωB97M-V's barriers are 16 kJ/mol (17%) off on average. In our own tests, three new searches in place of the one, with an earlier and less thorough way of following them up, moved 102 barriers by 4 kJ/mol (6%) on average, 13 of them by over 10, and by at most 26. Converging and vibrating the structures again in a triple-zeta basis on every atom moved 21 smaller cases' barriers by 1.2 kJ/mol (1.4%) on average, and by at most 4. The forces leave out the grid's response. Adding it, on a finer grid, moved 34 structures' free energies by 0.3 kJ/mol on average (0.4% of a typical barrier), and by at most 3.", "separate_reactants": {"about": "The zero of every level is the cluster alone at 1 mol/L, and the etchant together with its waters at 1 mol/L, each in the continuum. That leaves out the coming together of Cl⁻, H₃O⁺ and HF from a dilute bath, whose free energy is +45 kJ/mol by ωB97M-V at 1 mol/L, from three waters round each.", "cluster": {"centre": "B2", "centre's_charge": 0.99, "centre's_neighbours": [{"atoms": "B2–O4", "group": "O(Si), which leaves", "length_ang": 1.375, "bond_order": 0.94, "charge": -0.89, "hydrogen_bonds_accepted": 0}, {"atoms": "B2–O1", "group": "OH", "length_ang": 1.367, "bond_order": 1.01, "charge": -0.75, "hydrogen_bonds_accepted": 0, "angle_from_the_leaving_atom": 121}, {"atoms": "B2–O3", "group": "OH", "length_ang": 1.369, "bond_order": 1.0, "charge": -0.75, "hydrogen_bonds_accepted": 0, "angle_from_the_leaving_atom": 119}], "highest_filled_eV": -11.565, "lowest_empty_eV": 0.49}, "etchant_with_its_waters": {"molecules": "Cl⁻ + HF + H₃O⁺ + 2 H₂O", "highest_filled_eV": -9.801, "imaginary_modes_counted_as_real_per_cm": ["38i"]}}, "mechanism": "associative: the centre takes a new group, and the bond breaks afterwards", "lowest_path_found": [{"point": "the reactants' complex", "molecules": "BSiH₅O₆ + HF + Cl⁻ + H₃O⁺ + 2 H₂O", "free_energy_at_25_C_kJ_per_mol": {"ωB97M-V": 21.3, "PBE0-D3(BJ)": 17.1, "r²SCAN-D4": 16.9, "LC-ωPBE-D3(BJ)": 24.8, "ωB97M-V in C-PCM": 27.0}, "energy_without_thermal_terms_by_ωB97M-V_kJ_per_mol": -52.8, "centre": "B6", "centre's_charge": 0.99, "centre's_neighbours": [{"atoms": "B6–O5", "group": "O(Si), which leaves", "length_ang": 1.36, "bond_order": 0.98, "charge": -0.86, "hydrogen_bonds_accepted": 0}, {"atoms": "B6–O7", "group": "OH", "length_ang": 1.388, "bond_order": 0.93, "charge": -0.7, "hydrogen_bonds_accepted": 2, "angle_from_the_leaving_atom": 119}, {"atoms": "B6–O8", "group": "OH", "length_ang": 1.362, "bond_order": 1.04, "charge": -0.73, "hydrogen_bonds_accepted": 0, "angle_from_the_leaving_atom": 122}]}, {"point": "saddle 1", "what": "Between the two ends of its descents, B6–F9 forms and H19 moves from F9 to O13.", "unstable_mode_per_cm": "395i", "that_mode_mostly_changes": ["F9–H19", "O13–H19", "B6–F9"], "free_energy_at_25_C_kJ_per_mol": {"ωB97M-V": 35.6, "PBE0-D3(BJ)": 36.5, "r²SCAN-D4": 31.0, "LC-ωPBE-D3(BJ)": 38.9, "ωB97M-V in C-PCM": 36.7}, "energy_without_thermal_terms_by_ωB97M-V_kJ_per_mol": -28.1, "centre": "B6", "centre's_charge": 0.95, "centre's_neighbours": [{"atoms": "B6–O5", "group": "O(Si), which leaves", "length_ang": 1.395, "bond_order": 0.88, "charge": -0.88, "hydrogen_bonds_accepted": 0}, {"atoms": "B6–O7", "group": "OH", "length_ang": 1.412, "bond_order": 0.86, "charge": -0.71, "hydrogen_bonds_accepted": 1, "angle_from_the_leaving_atom": 114}, {"atoms": "B6–O8", "group": "OH", "length_ang": 1.392, "bond_order": 0.95, "charge": -0.77, "hydrogen_bonds_accepted": 0, "angle_from_the_leaving_atom": 120}, {"atoms": "B6–F9", "group": "F", "length_ang": 1.855, "bond_order": 0.3, "charge": -0.51, "hydrogen_bonds_accepted": 1, "angle_from_the_leaving_atom": 101}], "other_changing_bonds": [{"atoms": "F9–H19", "length_ang": 1.163, "bond_order": 0.38}, {"atoms": "O13–H19", "length_ang": 1.187, "bond_order": 0.43}]}, {"point": "intermediate 1", "what": "an adduct", "molecules": "BSiH₅O₆F⁻ + Cl⁻ + 2 H₃O⁺ + H₂O", "free_energy_at_25_C_kJ_per_mol": {"ωB97M-V": 24.2, "PBE0-D3(BJ)": 24.3, "r²SCAN-D4": 20.8, "LC-ωPBE-D3(BJ)": 26.4, "ωB97M-V in C-PCM": 27.3}, "energy_without_thermal_terms_by_ωB97M-V_kJ_per_mol": -51.1, "centre": "B6", "centre's_charge": 0.95, "centre's_neighbours": [{"atoms": "B6–O5", "group": "O(Si), which leaves", "length_ang": 1.494, "bond_order": 0.7, "charge": -0.9, "hydrogen_bonds_accepted": 1}, {"atoms": "B6–O7", "group": "OH", "length_ang": 1.473, "bond_order": 0.74, "charge": -0.71, "hydrogen_bonds_accepted": 1, "angle_from_the_leaving_atom": 107}, {"atoms": "B6–O8", "group": "OH", "length_ang": 1.43, "bond_order": 0.87, "charge": -0.81, "hydrogen_bonds_accepted": 0, "angle_from_the_leaving_atom": 113}, {"atoms": "B6–F9", "group": "F", "length_ang": 1.45, "bond_order": 0.68, "charge": -0.52, "hydrogen_bonds_accepted": 0, "angle_from_the_leaving_atom": 107}]}, {"point": "saddle 2", "what": "Between the two ends of its descents, H19 moves from O13 to O5.", "unstable_mode_per_cm": "512i", "that_mode_mostly_changes": ["O13–H19", "O5–H19"], "free_energy_at_25_C_kJ_per_mol": {"ωB97M-V": 19.7, "PBE0-D3(BJ)": 16.0, "r²SCAN-D4": 12.6, "LC-ωPBE-D3(BJ)": 19.2, "ωB97M-V in C-PCM": 20.1}, "energy_without_thermal_terms_by_ωB97M-V_kJ_per_mol": -49.4, "note": "By ωB97M-V, with the thermal terms, it lies under a neighbouring minimum, and so is no barrier from that side.", "centre": "B6", "centre's_charge": 0.97, "centre's_neighbours": [{"atoms": "B6–O5", "group": "OH(Si), which leaves", "length_ang": 1.546, "bond_order": 0.61, "charge": -0.81, "hydrogen_bonds_accepted": 0}, {"atoms": "B6–O7", "group": "OH", "length_ang": 1.436, "bond_order": 0.83, "charge": -0.77, "hydrogen_bonds_accepted": 1, "angle_from_the_leaving_atom": 107}, {"atoms": "B6–O8", "group": "OH", "length_ang": 1.457, "bond_order": 0.78, "charge": -0.74, "hydrogen_bonds_accepted": 1, "angle_from_the_leaving_atom": 109}, {"atoms": "B6–F9", "group": "F", "length_ang": 1.417, "bond_order": 0.73, "charge": -0.51, "hydrogen_bonds_accepted": 0, "angle_from_the_leaving_atom": 106}], "other_changing_bonds": [{"atoms": "O5–H19", "length_ang": 1.184, "bond_order": 0.42}, {"atoms": "O13–H19", "length_ang": 1.234, "bond_order": 0.39}]}, {"point": "intermediate 2", "what": "an adduct", "molecules": "BSiH₆O₆F + Cl⁻ + H₃O⁺ + 2 H₂O", "free_energy_at_25_C_kJ_per_mol": {"ωB97M-V": 22.4, "PBE0-D3(BJ)": 25.2, "r²SCAN-D4": 22.7, "LC-ωPBE-D3(BJ)": 28.2, "ωB97M-V in C-PCM": 29.6}, "energy_without_thermal_terms_by_ωB97M-V_kJ_per_mol": -58.2, "centre": "B6", "centre's_charge": 0.98, "centre's_neighbours": [{"atoms": "B6–O5", "group": "OH(Si), which leaves", "length_ang": 1.626, "bond_order": 0.51, "charge": -0.77, "hydrogen_bonds_accepted": 0}, {"atoms": "B6–O7", "group": "OH", "length_ang": 1.412, "bond_order": 0.9, "charge": -0.78, "hydrogen_bonds_accepted": 0, "angle_from_the_leaving_atom": 107}, {"atoms": "B6–O8", "group": "OH", "length_ang": 1.443, "bond_order": 0.8, "charge": -0.72, "hydrogen_bonds_accepted": 1, "angle_from_the_leaving_atom": 108}, {"atoms": "B6–F9", "group": "F", "length_ang": 1.401, "bond_order": 0.75, "charge": -0.5, "hydrogen_bonds_accepted": 0, "angle_from_the_leaving_atom": 102}]}, {"point": "saddle 3", "what": "Between the two ends of its descents, B6–O5 breaks.", "unstable_mode_per_cm": "183i", "that_mode_mostly_changes": ["O5–B6"], "free_energy_at_25_C_kJ_per_mol": {"ωB97M-V": 26.9, "PBE0-D3(BJ)": 32.2, "r²SCAN-D4": 29.0, "LC-ωPBE-D3(BJ)": 37.6, "ωB97M-V in C-PCM": 32.1}, "energy_without_thermal_terms_by_ωB97M-V_kJ_per_mol": -51.8, "centre": "B6", "centre's_charge": 1.02, "centre's_neighbours": [{"atoms": "B6–O5", "group": "OH(Si), which leaves", "length_ang": 2.004, "bond_order": 0.26, "charge": -0.83, "hydrogen_bonds_accepted": 0}, {"atoms": "B6–O7", "group": "OH", "length_ang": 1.377, "bond_order": 0.97, "charge": -0.76, "hydrogen_bonds_accepted": 0, "angle_from_the_leaving_atom": 101}, {"atoms": "B6–O8", "group": "OH", "length_ang": 1.396, "bond_order": 0.89, "charge": -0.71, "hydrogen_bonds_accepted": 1, "angle_from_the_leaving_atom": 102}, {"atoms": "B6–F9", "group": "F", "length_ang": 1.367, "bond_order": 0.8, "charge": -0.47, "hydrogen_bonds_accepted": 0, "angle_from_the_leaving_atom": 95}]}, {"point": "the products' complex", "molecules": "SiH₄O₄ + BH₂O₂F + Cl⁻ + H₃O⁺ + 2 H₂O", "free_energy_at_25_C_kJ_per_mol": {"ωB97M-V": 10.5, "PBE0-D3(BJ)": 10.6, "r²SCAN-D4": 10.0, "LC-ωPBE-D3(BJ)": 17.5, "ωB97M-V in C-PCM": 14.1}, "energy_without_thermal_terms_by_ωB97M-V_kJ_per_mol": -60.5, "centre": "B6", "centre's_charge": 1.06, "centre's_neighbours": [{"atoms": "B6–O5", "group": "OH(Si), which leaves", "length_ang": 3.219, "bond_order": 0, "charge": -0.88, "hydrogen_bonds_accepted": 1}, {"atoms": "B6–O7", "group": "OH", "length_ang": 1.353, "bond_order": 1.04, "charge": -0.74, "hydrogen_bonds_accepted": 0}, {"atoms": "B6–O8", "group": "OH", "length_ang": 1.36, "bond_order": 0.99, "charge": -0.73, "hydrogen_bonds_accepted": 1}, {"atoms": "B6–F9", "group": "F", "length_ang": 1.35, "bond_order": 0.84, "charge": -0.45, "hydrogen_bonds_accepted": 0}]}], "barrier": {"at_25_C_kJ_per_mol": {"ωB97M-V": 35.6, "PBE0-D3(BJ)": 36.5, "r²SCAN-D4": 33.3, "LC-ωPBE-D3(BJ)": 38.9, "ωB97M-V in C-PCM": 36.7}, "range_over_the_methods_kJ_per_mol": 5.6, "that_range_as_percent_of_ωB97M-V's_barrier": 16, "by_ωB97M-V_it_runs": "from the separate reactants to saddle 1", "its_parts_by_ωB97M-V_kJ_per_mol": {"energy_in_a_vacuum": -75.1, "the_continuum": 47.0, "zero_point_energy": 7.8, "thermal_enthalpy": -0.8, "minus_T_times_entropy": 56.7}, "the_same_rise_by_the_structures'_B3LYP-D4_kJ_per_mol": 30.1}, "rates": [{"celsius": 25, "barrier_by_ωB97M-V_kJ_per_mol": 35.6, "log10_of_the_rate_per_second_with_1_mol_per_L_of_etchant_with_its_parts_together": {"ωB97M-V": 6.6, "PBE0-D3(BJ)": 6.4, "r²SCAN-D4": 7.0, "LC-ωPBE-D3(BJ)": 6.0, "ωB97M-V in C-PCM": 6.4}}, {"celsius": 80, "barrier_by_ωB97M-V_kJ_per_mol": 46.2, "log10_of_the_rate_per_second_with_1_mol_per_L_of_etchant_with_its_parts_together": {"ωB97M-V": 6.0, "PBE0-D3(BJ)": 5.9, "r²SCAN-D4": 6.7, "LC-ωPBE-D3(BJ)": 5.5, "ωB97M-V in C-PCM": 5.9}}], "another_path": {"mechanism": "associative: the centre takes a new group, and the bond breaks afterwards", "points": ["the reactants' complex", "saddle 1", "intermediate 1", {"point": "saddle 4", "what": "Between the two ends of its descents, H17 moves from O11 to O7.", "unstable_mode_per_cm": "487i", "that_mode_mostly_changes": ["O7–H17", "O11–H17"], "free_energy_at_25_C_kJ_per_mol": {"ωB97M-V": 17.6, "PBE0-D3(BJ)": 17.2, "r²SCAN-D4": 13.3, "LC-ωPBE-D3(BJ)": 19.3, "ωB97M-V in C-PCM": 20.1}, "energy_without_thermal_terms_by_ωB97M-V_kJ_per_mol": -51.9, "note": "By ωB97M-V, with the thermal terms, it lies under a neighbouring minimum, and so is no barrier from that side.", "centre": "B6", "centre's_charge": 0.96, "centre's_neighbours": [{"atoms": "B6–O5", "group": "O(Si), which leaves", "length_ang": 1.484, "bond_order": 0.72, "charge": -0.9, "hydrogen_bonds_accepted": 1}, {"atoms": "B6–O7", "group": "OH", "length_ang": 1.493, "bond_order": 0.69, "charge": -0.67, "hydrogen_bonds_accepted": 1, "angle_from_the_leaving_atom": 106}, {"atoms": "B6–O8", "group": "OH", "length_ang": 1.425, "bond_order": 0.88, "charge": -0.8, "hydrogen_bonds_accepted": 0, "angle_from_the_leaving_atom": 113}, {"atoms": "B6–F9", "group": "F", "length_ang": 1.442, "bond_order": 0.69, "charge": -0.52, "hydrogen_bonds_accepted": 0, "angle_from_the_leaving_atom": 108}], "other_changing_bonds": [{"atoms": "O7–H17", "length_ang": 1.225, "bond_order": 0.4}, {"atoms": "O11–H17", "length_ang": 1.19, "bond_order": 0.43}]}, {"point": "intermediate 3", "what": "an adduct", "molecules": "BSiH₆O₆F + Cl⁻ + H₃O⁺ + 2 H₂O", "free_energy_at_25_C_kJ_per_mol": {"ωB97M-V": -2.2, "PBE0-D3(BJ)": -1.8, "r²SCAN-D4": -4.3, "LC-ωPBE-D3(BJ)": 1.0, "ωB97M-V in C-PCM": -3.7}, "energy_without_thermal_terms_by_ωB97M-V_kJ_per_mol": -82.0, "centre": "B6", "centre's_charge": 0.98, "centre's_neighbours": [{"atoms": "B6–O5", "group": "O(Si), which leaves", "length_ang": 1.423, "bond_order": 0.83, "charge": -0.9, "hydrogen_bonds_accepted": 0}, {"atoms": "B6–O7", "group": "OH", "length_ang": 1.45, "bond_order": 0.79, "charge": -0.73, "hydrogen_bonds_accepted": 1, "angle_from_the_leaving_atom": 110}, {"atoms": "B6–O8", "group": "OH₂", "length_ang": 1.559, "bond_order": 0.59, "charge": -0.62, "hydrogen_bonds_accepted": 0, "angle_from_the_leaving_atom": 111}, {"atoms": "B6–F9", "group": "F", "length_ang": 1.409, "bond_order": 0.74, "charge": -0.51, "hydrogen_bonds_accepted": 0, "angle_from_the_leaving_atom": 112}]}, {"point": "saddle 5", "what": "Between the two ends of its descents, B6–O5 breaks, H19 moves from O11 to O5 and H25 moves from O7 to O12.", "unstable_mode_per_cm": "202i", "that_mode_mostly_changes": ["O5–B6"], "free_energy_at_25_C_kJ_per_mol": {"ωB97M-V": 34.9, "PBE0-D3(BJ)": 40.0, "r²SCAN-D4": 35.9, "LC-ωPBE-D3(BJ)": 44.6, "ωB97M-V in C-PCM": 42.4}, "energy_without_thermal_terms_by_ωB97M-V_kJ_per_mol": -32.0, "centre": "B6", "centre's_charge": 1.01, "centre's_neighbours": [{"atoms": "B6–O5", "group": "OH(Si), which leaves", "length_ang": 1.985, "bond_order": 0.28, "charge": -0.84, "hydrogen_bonds_accepted": 0}, {"atoms": "B6–O7", "group": "OH", "length_ang": 1.403, "bond_order": 0.87, "charge": -0.71, "hydrogen_bonds_accepted": 1, "angle_from_the_leaving_atom": 101}, {"atoms": "B6–O8", "group": "OH", "length_ang": 1.375, "bond_order": 0.98, "charge": -0.76, "hydrogen_bonds_accepted": 0, "angle_from_the_leaving_atom": 101}, {"atoms": "B6–F9", "group": "F", "length_ang": 1.366, "bond_order": 0.81, "charge": -0.46, "hydrogen_bonds_accepted": 0, "angle_from_the_leaving_atom": 97}], "other_changing_bonds": [{"atoms": "O7–H25", "length_ang": 1.408, "bond_order": 0.24}, {"atoms": "O12–H25", "length_ang": 1.073, "bond_order": 0.57}], "other_imaginary_modes_counted_as_real_per_cm": ["4i"]}, "the products' complex"], "barrier_at_25_C_kJ_per_mol": {"ωB97M-V": 37.1, "PBE0-D3(BJ)": 41.8, "r²SCAN-D4": 40.1, "LC-ωPBE-D3(BJ)": 44.6, "ωB97M-V in C-PCM": 46.2}}, "net_reaction": {"about": "That bond's reaction with the neutral reagent, between separate molecules in the continuum with no explicit water, each at 1 mol/L but for water, which is pure. Against eight measured equilibria, ωB97M-V's net reactions are 28 kJ/mol (109%) too favourable for the four in which HF replaces a borate's OH, and 6 (47%) off on average for the rest. Against the NBS tables (Wagman et al., J. Phys. Chem. Ref. Data 11, Suppl. 2, 1982), ωB97M-V in SMD hydrates a lone HF 14 kJ/mol (43%) too weakly, and a water 4 kJ/mol (16%) too strongly, which by itself makes the side with HF too high.", "smiles": "F + OB(O)O[Si](O)(O)O >> OB(O)F + O[Si](O)(O)O", "free_energy_at_25_C_kJ_per_mol": {"ωB97M-V": -24.8, "PBE0-D3(BJ)": -24.6, "r²SCAN-D4": -27.4, "LC-ωPBE-D3(BJ)": -23.5, "CCSD(T)": -23.3, "ωB97M-V in C-PCM": -20.8}, "energy_without_thermal_terms_by_ωB97M-V_kJ_per_mol": -15.8}, "other_saddles_or_held_points": {"about": "These are the structures' own B3LYP-D4 energies, with no thermal terms, above the reactants' complex. None is on the paths above.", "list": [{"between": ["intermediate 2", "an adduct"], "is_a_saddle": true, "energy_kJ_per_mol": 16.0, "changing_bonds_ang": ["O–H 1.20", "O–H 1.22"]}, {"between": ["intermediate 3", "intermediate 2"], "is_a_saddle": true, "energy_kJ_per_mol": 17.1, "changing_bonds_ang": ["O–H 1.19", "O–H 1.34", "O–H 1.10", "O–H 1.23"]}, {"between": ["the reactants' complex", "intermediate 3"], "is_a_saddle": true, "energy_kJ_per_mol": 38.5, "changing_bonds_ang": ["B–F 1.97", "O–H 1.47", "F–H 1.18", "O–H 1.04", "O–H 1.17"]}, {"between": ["the products' complex", "intermediate 1"], "is_a_saddle": true, "energy_kJ_per_mol": 40.5, "changing_bonds_ang": ["O–B 1.98", "O–H 1.04", "O–H 1.50"]}]}, "starts_in_the_search": 10594, "series": ["B–OSi(OH)₃, with OH or F on the centre, in which what changes is the number of F groups on the centre", "B(OH)₂ bound to a bridge, in which what changes is the group that leaves", "B(OH)₂–OSi(OH)₃ with each etchant"], "structures_ang": {"the separate cluster": ["O 2.422 1.452 0.560", "B 1.533 0.458 0.258", "O 1.956 -0.838 0.142", "O 0.203 0.745 0.060", "Si -1.135 -0.137 -0.262", "O -1.400 -1.011 1.094", "O -0.992 -1.056 -1.603", "O -2.360 0.864 -0.652", "H 2.009 2.328 0.617", "H 2.907 -0.954 0.293", "H -2.158 -1.614 1.121", "H -0.351 -1.783 -1.606", "H -2.633 1.546 -0.021"], "the reactants' complex": ["O -1.042 -1.566 -2.132", "Si -0.576 -1.921 -0.620", "O -0.689 -3.522 -0.349", "O 0.968 -1.425 -0.336", "O -1.579 -1.254 0.474", "B -1.947 -0.199 1.250", "O -1.043 0.829 1.480", "O -3.181 -0.119 1.821", "F -1.834 0.984 -2.456", "Cl 2.398 0.626 -2.079", "O 3.156 1.560 0.797", "O 1.483 -0.018 1.802", "O -0.198 1.979 -1.015", "H -1.349 -0.653 -2.338", "H -0.082 -4.123 -0.805", "H 1.424 -0.827 -0.990", "H 0.593 0.429 1.851", "H -3.753 -0.871 1.607", "H -1.140 1.443 -1.831", "H 3.013 1.375 -0.165", "H 2.935 2.498 0.918", "H 0.667 1.593 -1.304", "H 1.359 -0.677 1.042", "H 2.176 0.689 1.443", "H -1.394 1.535 2.047", "H -0.364 1.636 -0.112"], "saddle 1": ["O 0.237 -1.613 -2.900", "Si 0.653 -0.950 -1.463", "O 1.886 -1.787 -0.745", "O 1.096 0.555 -1.885", "O -0.501 -1.046 -0.351", "B -1.723 -0.577 0.132", "O -1.620 0.114 1.358", "O -2.881 -1.328 -0.050", "F -2.042 0.825 -1.041", "Cl 1.735 2.649 0.333", "O 0.702 0.612 2.301", "O 2.113 -1.458 1.965", "O -1.202 2.931 -0.426", "H -0.042 -2.540 -2.919", "H 2.730 -1.863 -1.216", "H 1.348 1.200 -1.184", "H 2.070 -1.662 0.999", "H -2.847 -1.871 -0.851", "H -1.607 1.862 -0.744", "H 1.086 1.306 1.681", "H -0.248 0.419 1.968", "H -1.264 3.541 -1.182", "H 1.271 -0.257 2.184", "H 1.742 -2.235 2.414", "H -2.460 0.296 1.803", "H -0.231 2.877 -0.183"], "intermediate 1": ["O -2.653 1.563 -0.444", "Si -1.198 0.887 -0.736", "O 0.029 1.985 -0.829", "O -1.295 0.155 -2.200", "O -0.723 -0.157 0.412", "B -0.817 -0.038 1.899", "O 0.551 0.209 2.388", "O -1.343 -1.217 2.514", "F -1.643 1.119 2.183", "Cl 3.753 -0.546 -0.228", "O 1.984 1.572 0.927", "O 0.469 -1.963 -2.753", "O 1.101 -1.905 -0.304", "H -2.841 1.769 0.487", "H -0.008 2.720 -1.461", "H -2.156 -0.187 -2.490", "H 1.379 1.005 1.628", "H -2.250 -1.393 2.226", "H 0.412 -1.244 0.039", "H 1.349 1.839 0.200", "H 2.632 0.910 0.517", "H 2.011 -1.454 -0.255", "H -0.039 -2.745 -3.024", "H -0.179 -1.224 -2.721", "H 0.593 0.366 3.343", "H 0.880 -2.024 -1.316"], "saddle 2": ["O 0.580 -2.035 -2.549", "Si 0.689 -1.113 -1.210", "O 0.896 -2.008 0.145", "O 1.929 -0.121 -1.509", "O -0.701 -0.218 -0.973", "B -1.850 -0.420 0.040", "O -1.678 -1.732 0.599", "O -1.785 0.621 1.057", "F -3.045 -0.283 -0.709", "Cl 1.860 2.782 -0.375", "O 0.483 1.352 1.914", "O 1.988 -0.663 2.305", "O -0.736 2.046 -1.813", "H 0.013 -2.821 -2.541", "H 0.015 -2.163 0.577", "H 1.990 0.768 -1.083", "H 1.799 -1.141 3.128", "H -2.258 1.424 0.792", "H -0.739 0.872 -1.434", "H -0.445 1.034 1.561", "H 1.076 0.525 2.112", "H -0.649 2.090 -2.781", "H 0.933 1.863 1.175", "H 1.713 -1.267 1.576", "H -2.169 -1.843 1.426", "H 0.093 2.450 -1.432"], "intermediate 2": ["O 0.950 -1.899 0.019", "Si 0.069 -1.364 -1.232", "O 0.906 -0.669 -2.426", "O -0.765 -2.580 -1.900", "O -1.019 -0.194 -0.649", "B -2.132 -0.444 0.511", "O -2.657 -1.741 0.318", "O -1.483 -0.296 1.791", "F -3.017 0.620 0.298", "Cl 2.789 1.616 -1.597", "O 2.430 0.136 1.116", "O 0.336 1.455 1.867", "O -0.076 2.240 -0.612", "H 1.521 -1.251 0.501", "H 1.572 0.037 -2.221", "H -1.446 -3.012 -1.360", "H 0.158 1.952 1.012", "H -1.154 -1.139 2.140", "H -0.728 0.777 -0.714", "H 2.735 0.624 0.310", "H 1.204 0.953 1.686", "H -0.551 3.004 -0.978", "H 3.211 0.005 1.677", "H -0.413 0.730 1.899", "H -3.265 -1.785 -0.434", "H 0.826 2.227 -1.024"], "saddle 3": ["O 0.968 -1.869 0.007", "Si 0.098 -1.351 -1.272", "O 1.009 -0.780 -2.492", "O -0.729 -2.613 -1.885", "O -0.988 -0.195 -0.781", "B -2.312 -0.527 0.686", "O -2.759 -1.783 0.343", "O -1.516 -0.397 1.826", "F -3.070 0.574 0.403", "Cl 2.813 1.587 -1.612", "O 2.431 0.191 1.132", "O 0.306 1.460 1.823", "O -0.013 2.325 -0.591", "H 1.519 -1.213 0.493", "H 1.643 -0.047 -2.293", "H -1.468 -2.952 -1.357", "H 0.137 1.941 0.943", "H -1.123 -1.234 2.117", "H -0.711 0.758 -0.798", "H 2.735 0.662 0.314", "H 1.188 0.963 1.666", "H -0.426 3.154 -0.881", "H 3.207 0.092 1.706", "H -0.417 0.747 1.882", "H -3.409 -1.774 -0.375", "H 0.888 2.282 -1.003"], "the products' complex": ["O -2.224 -0.744 -1.089", "Si -1.800 -1.142 0.432", "O -3.122 -1.733 1.189", "O -0.588 -2.221 0.512", "O -1.316 0.166 1.312", "B -0.262 2.571 -0.550", "O -0.032 3.286 0.576", "O 0.692 1.819 -1.163", "F -1.502 2.651 -1.076", "Cl -0.061 -0.255 -3.254", "O 1.164 0.343 2.401", "O 1.569 -1.804 -1.107", "O 2.362 0.295 0.185", "H -1.536 -0.586 -1.782", "H -3.636 -2.429 0.752", "H 0.210 -2.127 -0.063", "H 0.867 3.191 0.927", "H 1.919 0.266 1.134", "H 0.390 1.240 -1.916", "H 1.320 -0.427 2.970", "H -1.920 0.914 1.434", "H 0.222 0.274 2.106", "H 2.156 -2.516 -1.408", "H 1.151 -1.414 -1.916", "H 2.157 -0.587 -0.279", "H 1.821 0.969 -0.329"], "saddle 4": ["O -2.665 1.560 -0.450", "Si -1.209 0.888 -0.745", "O 0.013 1.983 -0.858", "O -1.319 0.136 -2.199", "O -0.728 -0.150 0.410", "B -0.817 -0.029 1.886", "O 0.575 0.206 2.370", "O -1.323 -1.201 2.521", "F -1.613 1.135 2.186", "Cl 3.761 -0.593 -0.197", "O 1.981 1.569 0.961", "O 0.481 -1.940 -2.772", "O 1.101 -1.908 -0.321", "H -2.846 1.802 0.473", "H -0.034 2.712 -1.496", "H -2.177 -0.229 -2.467", "H 1.300 0.926 1.695", "H -2.237 -1.381 2.259", "H 0.416 -1.250 0.026", "H 1.372 1.847 0.228", "H 2.628 0.921 0.552", "H 2.017 -1.464 -0.257", "H -0.014 -2.726 -3.055", "H -0.181 -1.211 -2.733", "H 0.633 0.408 3.317", "H 0.886 -2.013 -1.336"], "intermediate 3": ["O 1.564 -1.309 -1.679", "Si 1.570 -0.607 -0.185", "O 3.078 -0.489 0.429", "O 0.819 -1.558 0.921", "O 0.887 0.828 -0.364", "B -0.226 1.628 -0.748", "O -0.811 2.268 0.414", "O -1.331 0.765 -1.430", "F 0.122 2.562 -1.744", "Cl -2.251 -1.566 0.333", "O -1.581 0.708 2.254", "O -0.339 -0.418 -3.471", "O 0.514 -0.234 3.340", "H -0.897 -1.131 -3.819", "H 3.737 0.041 -0.044", "H -0.144 -1.715 0.769", "H -1.257 1.397 1.542", "H -1.702 0.038 -0.851", "H -1.010 0.311 -2.296", "H 1.930 -2.202 -1.776", "H -1.914 -0.070 1.717", "H -1.509 2.899 0.181", "H -0.746 0.359 2.762", "H 0.388 -0.865 -2.978", "H 0.758 -0.848 2.609", "H 0.350 -0.794 4.116"], "saddle 5": ["O -0.513 -0.773 3.447", "Si -0.766 -0.521 1.854", "O -1.697 0.811 1.691", "O -1.423 -1.858 1.201", "O 0.711 -0.261 1.164", "B 1.707 -1.225 -0.257", "O 0.978 -0.843 -1.393", "O 2.972 -0.719 -0.073", "F 1.506 -2.491 0.216", "Cl -2.447 1.479 -1.274", "O 1.563 2.211 0.891", "O 0.457 1.547 -1.783", "O -1.607 -1.560 -1.502", "H -1.276 -0.890 4.032", "H -1.978 1.068 0.780", "H -1.566 -1.870 0.224", "H -0.560 1.585 -1.653", "H 3.138 0.103 -0.557", "H 1.034 0.691 1.129", "H 1.095 2.860 1.440", "H 1.262 2.386 -0.018", "H -2.030 -0.675 -1.596", "H 0.079 -1.256 -1.483", "H 0.658 1.826 -2.696", "H 0.749 0.522 -1.649", "H -2.044 -2.146 -2.138"]}, "run_times": ["search by a learned potential (OrbMol-v2) plus a model of solvation (26 atoms): 919 s on 32 vCPUs (AMD EPYC).", "convergence of saddles, with the descents to their ends, by B3LYP-D4 in C-PCM water, in PySCF, 10 runs (26 atoms): 324 to 995 s each on 8 vCPUs (AMD EPYC, Intel Xeon).", "relaxation of the lowest candidates by B3LYP-D4 in C-PCM water, in PySCF, 7 runs (26 atoms): 45 to 639 s each on 8 vCPUs (AMD EPYC).", "vibrations by B3LYP-D4 in C-PCM water, in PySCF, 13 runs (13 to 26 atoms): 165 to 1,867 s each on 16 vCPUs (AMD EPYC, Intel Xeon).", "def2-TZVPD single points in PySCF, in four functionals in SMD water, and in ωB97M-V also in C-PCM and a vacuum, 16 runs (26 atoms): 481 to 919 s each on 8 vCPUs (AMD EPYC).", "search by a learned potential (OrbMol-v2) plus a model of solvation, 4 runs (13 atoms): 117 to 255 s each on 16 vCPUs (AMD EPYC, Intel Xeon).", "relaxation of the lowest candidates by B3LYP-D4 in C-PCM water, in PySCF, 10 runs (2 to 13 atoms): 12 to 258 s each on 4 vCPUs (AMD EPYC).", "vibrations by B3LYP-D4 in C-PCM water, in PySCF, 5 runs (2 to 13 atoms): 7 to 188 s each on 4 vCPUs (AMD EPYC).", "def2-TZVPD single points in PySCF, in four functionals in SMD water, and in ωB97M-V also in C-PCM and a vacuum, 6 runs (2 to 13 atoms): 11 to 234 s each on 4 vCPUs (AMD EPYC, Intel Xeon).", "search by a learned potential (OrbMol-v2) plus a model of solvation, 3 runs (2 to 9 atoms): 11 to 208 s each on 4 vCPUs (AMD EPYC)."]}